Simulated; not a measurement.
{"formula": "Mg15Sn", "space_group": "P-6m2", "property": "Mössbauer parameters", "of": {"nucleus": "119Sn"}, "method": {"name": "r²SCAN", "program": "dft", "known_error": "In our tests its isomer shifts missed 27 measured ones by 0.12 mm/s on average, and its splittings were typically a quarter off, and too large for tin(II)."}, "notes": ["The parameters are for atoms at rest. Velocities are for the γ ray of 23.87 keV. The splitting has the sign of eQVzz, for the excited level's tabulated quadrupole moment Q of −132 mb (Stone, IAEA, INDC(NDS)-0833, 2021).", "The isomer shift is against CaSnO₃ or SnO₂, from the density at the nucleus by a straight line that is fitted to the measured shifts of 27 sites. How well it ranks similar crystals hasn't been tested.", "Spin–orbit coupling is left out, which can move the gradients at and beside Sn. In our tests it moved some heavy elements' by next to nothing, and Bi's in Bi₂Se₃ by over half."], "values": {"sites": {"Sn": {"isomer_shift_mm_per_s": 2.28, "quadrupole_splitting_mm_per_s": -0.28, "Vzz_1e21_V_per_m2": 3.32, "asymmetry": 0, "Vzz_axis": "along c"}}}, "structure": {"cell": {"a": 6.346, "c": 10.352}, "sites": [["Mg", "1a", 0, 0, 0], ["Mg", "2h", "1/3", "2/3", 0.2483], ["Mg", "3j", 0.5007, 0.4993, 0], ["Mg", "3k", 0.4988, 0.5012, 0.5], ["Mg", "6n", 0.8328, 0.1672, 0.2502], ["Sn", "1b", 0, 0, 0.5]], "relaxed_in": "r²SCAN", "starting_structure": "a calculated one from the Materials Project"}, "ground_state": {"method": "r²SCAN", "program": "dft", "energy_above_hull_meV_per_atom": 29, "magnetic_order": "none"}, "notes_on_the_results": {"notes": ["By Löwdin's projections, Sn's valence shell holds 1.86 s and 4.16 p electrons, of which the p orbital along the axis of Vzz holds 1.38 electrons, and the two across it 1.39 each on average. These counts move charge from anions to cations, so they compare only between sites with like neighbours, and to about 0.03 electron. In our tests an imbalance of under 0.2 electron followed the gradient poorly. In a few test crystals an s electron was worth about +3.6 mm/s of shift, and a p electron −0.4."]}, "run_times": {"this_property": ["r²SCAN single point with electric field gradients (16 atoms, 600 k-points): 15 s on 16 vCPUs (AMD EPYC).", "r²SCAN single point with electric field gradients (16 atoms, 320 k-points): 29 s on 4 vCPUs (AMD EPYC).", "r²SCAN single point (16 atoms, 847 k-points): 29 s on 16 vCPUs (AMD EPYC).", "Together these used 14 vCPU-minutes."]}}